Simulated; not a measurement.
{"step": "Mo((CH3)3CN)2(N(CH3)2)2* → Mo((CH3)3CN)(N(CH3)2)2* + (CH3)3CN*", "face": "tetragonal MoSi₂(110)", "about": "Part of a network of reactions for the thermal atomic layer deposition of MoSi2 on itself. The slab was cut from the crystal at rev-vdW-DF2's lattice (a = 3.215, c = 7.867 Å), and is 6.8 Å thick, with its lowest 50% of atoms held and Mo and Si outermost. In rev-vdW-DF2 its surface energy is 8% above that of the lowest face that was tried, (112), at chemical potentials midway between those of the film's equilibria with its two neighbouring solids. In rev-vdW-DF2's tests of this slab with Cl, CO and an adatom, a finer k-mesh than the energies' moved an energy of adsorption by up to 0.005 eV (0.2%), a wider cell (where the site was the same) by 0.007 eV (0.3%), and more held layers by 0.04 eV (2.1%), where the percentages are of those energies' mean size. The film is taken to be this form of the crystal, though it may grow in another, or be amorphous.", "method": "Plane-wave PAW DFT in our DFT code. rev-vdW-DF2 made the structures and vibrations, from starts that learned potentials proposed, and r²SCAN+rVV10, optB88-vdW and RPBE are single points on those structures. optB88-vdW is close kin to rev-vdW-DF2, so their agreement shows little, and RPBE has no dispersion, so it binds large fragments too weakly. A star marks what is adsorbed. Each fragment is alone in its cell on a clean face, where a film that grows is crowded and rough. Energies are electronic, with no zero-point energy unless they say so. The slab is Mo36Si72, with its lowest 54 atoms held, in a cell of 1.61 nm² by 25 Å, with a dipole correction. Its k-mesh is 2×2 shifted for structures and 3×3 shifted for energies, which are extrapolated from a Gaussian smearing of 0.2 eV. Each energy had a search for lower electronic states. rev-vdW-DF2's also tested for a magnet, and the other methods have spin only where it found one. Wavenumbers are with the slab held still, so by the reduced mass the stretch of a bond to one of its atoms is too low, by up to about half where that atom is much the lighter. Reactants and products are each at their lowest found, and apart, from runs that aren't among those timed here. For a metal complex that any cycle doses, a whole silane, H2, O2, O3 and N2O, that is only among the forms in which it lands from the gas. Free molecules and solids were relaxed in rev-vdW-DF2 too, in cells and meshes of their own, and each method has one cutoff for them and the slab. Atoms count as bonded within 1.22 times the sum of their covalent radii plus 0.1 Å, and hollows of different stacking aren't told apart.", "search": "The learned potential PET-MAD began 18 scans and 40 guesses with the bonds half made, and refined the lowest, which it also tried at 24 other places. Another learned potential climbed from 32 copies of the lowest tops. DFT tried 2 of the lowest paths, and a lower one may exist. Moves between sites and conformers are taken to be faster than the step. One calculator jumped between all these structures, which is the likely cause of any warning on its trajectory's energy.", "known_errors": ["Against 15 barriers of small molecules on Ru, Rh, Ir and NiAl, derived from measurements (three are those of functionals that match molecular beams, one of them RPBE), the mean absolute error was 0.41 eV (46% of the mean size) in rev-vdW-DF2, 0.50 (55%) in r²SCAN+rVV10, 0.35 (39%) in optB88-vdW and 0.16 (18%) in RPBE. On average rev-vdW-DF2 put the 7 from the gas 0.56 eV (77%) too low, the 5 splittings on the surface 0.29 eV (31%) too low and the 3 recombinations 0.28 eV (22%) too high. In rev-vdW-DF2, 29 differences between them of over 0.2 eV (0.87 on average) were 58% off, and 86% had the right sign. So rev-vdW-DF2 missed our pass mark (0.2 eV and 25%, with differences under 50% off and 85% right in sign). RPBE met it. Trends between faces are barely tested. No measured case had a halogen, a precursor or a large ligand, or was on Mo or a silicide.", "In all 26 whole reactions that were checked against tabulated enthalpies (of metal halides, carbonyls and RuO₄), all four methods put the way from the gaseous precursor to the film too far uphill, by a mean 1.6 to 1.9 eV a molecule (47% to 57% of the mean size). Their spread doesn't show this error, and how it's shared among the steps is unknown.", "A random 162 steps were searched again on PET-MAD alone, about three times as hard and from another seed. In rev-vdW-DF2 its top was over 0.1 eV lower (about 14% of a typical barrier) in 24, and that much higher in 11. Only 10 of the lower ones were converged saddles that lead to the products, and those were at most 0.5 eV lower.", "As a test of the program alone, VASP made r²SCAN+rVV10 single points on the same structures for 1099 steps of smaller fragments without spin. Its barriers differed from our DFT code's by a mean 0.004 eV (0.6% of their mean size), and by at most 0.03."], "outcome": "The top is a saddle that was converged on DFT's forces, with a negative curvature along its mode. DFT relaxations from its two sides gave the structures before and after it. Those could stop at 0.05 eV/Å, so either may be a shelf and no true minimum.", "top_above_the_reactants_eV": {"rev-vdW-DF2": 0.5, "r²SCAN+rVV10": 0.45, "optB88-vdW": 0.55, "RPBE": 0.56, "range": "0.11 eV, 21% of their mean size (0.10 eV without RPBE)"}, "top_above_the_free_molecule_eV": {"rev-vdW-DF2": -2.69, "r²SCAN+rVV10": -2.85, "optB88-vdW": -2.73, "RPBE": 1.15, "range": "4.00 eV, 170% of their mean size (0.16 eV without RPBE)", "signs": "differ, but only by RPBE's"}, "reaction_energy_eV": {"rev-vdW-DF2": -1.88, "r²SCAN+rVV10": -2.14, "optB88-vdW": -1.78, "RPBE": -2.04, "range": "0.36 eV, 18% of their mean size (0.36 eV without RPBE)", "signs": "agree"}, "rates": {"about": "By transition-state theory, at kT/h over the highest in free energy of the top and the two sides, with no tunnelling, diffusion or count of equivalent paths. Where two fragments meet, a constant is per site, and is to be multiplied by both coverages. The adsorbate's atoms vibrate harmonically on a rigid slab, with imaginary modes and those under 50 cm⁻¹ raised to that, which understates the entropy of what is loosely bound.", "°C": [200, 300, 400], "forward": {"rev-vdW-DF2_zero_point_change_to_the_top_eV": -0.02, "rev-vdW-DF2_prefactor_over_the_top_at_300_°C_per_s": "2.5e+12", "log10_rate_constant_per_s": {"rev-vdW-DF2": [7.3, 8.2, 8.8], "r²SCAN+rVV10": [7.7, 8.5, 9.1], "optB88-vdW": [6.7, 7.7, 8.4], "RPBE": [6.6, 7.6, 8.3], "range": [1.1, 0.9, 0.8], "range_without_RPBE": [1.0, 0.8, 0.7]}}, "backward": {"rev-vdW-DF2_zero_point_change_to_the_top_eV": -0.04, "rev-vdW-DF2_prefactor_over_the_top_at_300_°C_per_s": "3.0e+11", "log10_rate_constant_per_s": {"rev-vdW-DF2": [-13.3, -9.0, -6.0], "r²SCAN+rVV10": [-15.7, -10.9, -7.6], "optB88-vdW": [-12.9, -8.6, -5.6], "RPBE": [-15.7, -11.0, -7.7], "range": [2.8, 2.4, 2.1], "range_without_RPBE": [2.8, 2.3, 2.0]}}, "from_the_gas": {"about": "Of an ideal gas that is trapped at every collision, and then either leaves or takes this step, on 15 sites a nm².", "collisions_per_site_and_s_at_10_Pa": [4500.0, 4100.0, 3700.0], "log10_chance_per_collision": {"rev-vdW-DF2": [0.0, 0.0, 0.0], "r²SCAN+rVV10": [0.0, 0.0, 0.0], "optB88-vdW": [0.0, 0.0, 0.0], "RPBE": [-24.2, -22.0, -20.5], "range": [24.2, 22.0, 20.5], "range_without_RPBE": [0.0, 0.0, 0.0]}}}, "in_rev-vdW-DF2": {"apart": {"Mo((CH3)3CN)2(N(CH3)2)2*": "Mo to 2 Mo and 2 Si; H to 1 Mo; N to 1 Mo (×2)", "Mo((CH3)3CN)(N(CH3)2)2*": "Mo to 2 Mo and 2 Si; H to 1 Mo; N to 1 Mo (×2)", "(CH3)3CN*": "N to 1 Mo and 2 Si"}, "along_the_path": {"before": {"eV_against_the_top_on_the_structures_mesh": -0.11, "parting_Mo1–N29_Å": 2.37, "bonded": "Mo to 2 Mo and 2 Si; H to 1 Mo (×2); N to 1 Mo and 1 Si; N to 1 Mo"}, "top": {"eV_against_the_top_on_the_structures_mesh": 0.0, "parting_Mo1–N29_Å": 2.98, "bonded": "Mo to 2 Mo and 2 Si; H to 1 Mo (×2); N to 1 Mo and 1 Si; N to 1 Mo"}, "after": {"eV_against_the_top_on_the_structures_mesh": -1.18, "parting_Mo1–N29_Å": 4.75, "bonded": "Mo to 2 Mo and 2 Si; H to 1 Mo; N to 1 Mo and 2 Si; N to 1 Mo"}}, "at_the_top": {"bonds_to_the_slab_Å": {"Mo1–Si(s)": [2.56, 2.62], "Mo1–Mo(s)": [3.02, 3.2], "H28–Mo(s)": [2.1], "N29–Si(s)": [1.8], "N29–Mo(s)": [2.22], "N34–Mo(s)": [2.22], "H42–Mo(s)": [2.13]}, "own_bonds_Å": {"C2–C6": 1.54, "C6–C7": 1.54, "C6–C11": 1.54, "Mo1–N15": 1.77, "C6–N15": 1.45, "C16–C20": 1.54, "C20–C21": 1.53, "C20–C25": 1.54, "C20–N29": 1.5, "Mo1–N34": 2.17, "C30–N34": 1.48, "N34–C35": 1.48, "Mo1–N43": 2.04, "C39–N43": 1.45, "N43–C44": 1.46}, "bader_charge_e": -1.16, "bader_charges_e": {"Mo1": 1.52, "C2": 0.01, "C6": 0.38, "C7": 0.03, "C11": 0.02, "N15": -1.01, "C16": 0.03, "C20": 0.34, "C21": 0.0, "C25": -0.01, "N29": -1.45, "C30": 0.3, "N34": -1.06, "C35": 0.32, "C39": 0.32, "N43": -1.03, "C44": 0.33}, "work_function_eV": {"clean": 4.45, "with_it": 3.5}, "d_band_centre_of_the_bonded_atoms_when_clean_eV": -0.11, "largest_move_of_a_slab_atom_Å": 0.24, "wavenumbers_cm-1": "61i 52 61 80 86 93 98 102 118 135 146 162 171 184 195 200 216 230 242 251 252 260 270 276 278 286 288 295 306 316 326 338 351 361 363 371 387 393 400 448 453 488 508 510 520 523 531 556 558 760 782 845 879 881 897 901 912 913 919 932 978 987 994 995 1005 1007 1055 1068 1088 1095 1098 1101 1121 1123 1165 1166 1178 1180 1182 1186 1199 1273 1286 1311 1333 1334 1355 1359 1372 1381 1389 1392 1397 1400 1408 1409 1413 1418 1420 1421 1426 1428 1433 1435 1437 1440 1442 1445 1455 1458 1468 2603 2614 2751 2861 2870 2880 2889 2890 2893 2897 2931 2933 2940 2941 2942 2948 2966 2976 3003 3006 3011 3015 3018 3019 3021 3025 3029 3034 3044 3065", "structure_Å": "Mo1 0.00 0.00 2.14; C2 0.44 -3.80 3.18; H3 -0.65 -3.87 3.26; H4 0.73 -3.81 2.10; H5 0.88 -4.70 3.63; C6 1.01 -2.53 3.84; C7 0.54 -2.49 5.31; H8 0.94 -1.59 5.81; H9 -0.56 -2.46 5.37; H10 0.89 -3.37 5.85; C11 2.54 -2.57 3.80; H12 2.96 -1.70 4.32; H13 2.91 -3.49 4.30; H14 2.90 -2.57 2.76; N15 0.53 -1.33 3.19; C16 2.69 1.63 4.07; H17 1.97 2.45 4.05; H18 2.15 0.69 4.21; H19 3.37 1.79 4.93; C20 3.51 1.61 2.77; C21 4.59 0.53 2.94; H22 5.41 0.63 2.20; H23 4.16 -0.47 2.83; H24 5.05 0.60 3.94; C25 4.18 2.99 2.68; H26 4.77 3.21 3.59; H27 3.44 3.80 2.56; H28 4.97 3.01 1.87; N29 2.60 1.35 1.61; C30 -2.99 0.64 2.92; H31 -2.75 1.66 2.58; H32 -4.05 0.43 2.69; H33 -2.87 0.59 4.02; N34 -2.14 -0.36 2.25; C35 -2.47 -1.64 2.91; H36 -1.90 -2.47 2.48; H37 -3.55 -1.86 2.79; H38 -2.25 -1.57 3.99; C39 -0.20 3.14 2.80; H40 0.24 3.76 3.60; H41 -1.20 3.58 2.58; H42 0.50 3.28 1.93; N43 -0.25 1.75 3.17; C44 -0.56 1.64 4.60; H45 -0.64 0.59 4.90; H46 0.23 2.12 5.21; H47 -1.51 2.15 4.85; Si(s) 0.10 1.23 -0.10; Si(s) 0.13 -1.63 0.09; Mo(s) 2.38 -0.18 0.01; Mo(s) -2.14 -0.25 0.03; Mo(s) 4.67 3.69 -0.09; Si(s) 2.37 2.48 0.22; Mo(s) 0.11 3.75 -0.11"}}, "notes": ["Whatever has over nine atoms other than H is in a wider cell than the rest. Each energy is taken against its own cell's clean slab.", "In RPBE the reactant lies above the free molecule at this structure, so that method's rates here mean little."], "run_times": ["a search for a fragment's poses with the learned potential PET-MAD (155 atoms): 3,640 s on 16 vCPUs (AMD EPYC).", "a search for a step's saddles with the learned potential PET-MAD (155 atoms): 3,600 s on 16 vCPUs (Intel Xeon).", "rev-vdW-DF2 search for a saddle and its ends in our DFT code, with the learned potential PET-MAD choosing the steps (155 atoms): 4,526 s on 16 vCPUs (Intel Xeon).", "rev-vdW-DF2 relaxation of a slab in our DFT code (108 atoms): 53 s on 16 vCPUs (Intel Xeon).", "rev-vdW-DF2 single point on a slab in our DFT code, with a search for lower electronic states, 3 runs (108 to 155 atoms): 39 to 1,761 s each on 16 vCPUs (AMD EPYC, Intel Xeon).", "r²SCAN+rVV10 single point on a slab in our DFT code, with a search for lower electronic states, 2 runs (108 to 155 atoms): 538 to 594 s each on 16 vCPUs (Intel Xeon).", "optB88-vdW single point on a slab in our DFT code, with a search for lower electronic states, 2 runs (108 to 155 atoms): 76 to 88 s each on 16 vCPUs (AMD EPYC).", "RPBE single point on a slab in our DFT code, with a search for lower electronic states, 2 runs (108 to 155 atoms): 88 to 95 s each on 16 vCPUs (AMD EPYC, Intel Xeon).", "searches for saddles and their ends with a learned potential, and not DFT (155 atoms): 29 s on one shared H100.", "rev-vdW-DF2 force constants of an adsorbate by finite differences in our DFT code, 8 runs (155 atoms): 796 to 2,620 s each on 16 vCPUs (AMD EPYC, Intel Xeon)."]}